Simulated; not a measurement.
{"formula": "NbFeSn", "space_group": "F-43m", "property": "Bader charges", "method": {"name": "r²SCAN, with Bader's analysis of the density", "program": "our DFT code", "known_error": "In our tests on over 100 crystals, our DFT code's and VASP's mean charges of an element differed by 0.01 e in the median, and by about 0.3 e at most, in perchlorates, where our DFT code's match a calculation with all the electrons."}, "notes": ["A Bader charge is not an oxidation state: in a salt it's usually smaller, and in an alloy it also counts how the atoms share the space.", "Our own script averages the atoms' charges, and gives any maximum of the density on a bond between two like atoms of a non-metal or metalloid to those atoms.", "Electrons between the atoms, as in an electride, count as an atom's unless the density has a maximum there.", "The values leave out spin–orbit coupling.", "The remaining notes are on the crystal's structure and ground state.", "r²SCAN puts the magnetic metals Cr, Fe and Co too low in energy beside many of their compounds, so one that has been made can seem unstable, most of all where that element is among its competing phases.", "r²SCAN can give a metal moments that are too large, or that the real one lacks, and can choose the wrong order."], "caution": "The crystal's structure or ground state is in some doubt; see the notes after the results.", "values": {"mean_charges_e": {"Nb": 0.97, "Fe": -0.68, "Sn": -0.29}, "mean_basin_volumes_Å3": {"Nb": 16.7, "Fe": 15.5, "Sn": 22.8}}, "structure": {"cell": {"a": 6.034}, "sites": [["Nb", "4a", 0, 0, 0], ["Fe", "4c", 0.25, 0.25, 0.25], ["Sn", "4b", 0.5, 0.5, 0.5]], "relaxed_in": "r²SCAN", "starting_structure": "a calculated one from the Open Quantum Materials Database"}, "ground_state": {"method": "r²SCAN", "program": "our DFT code", "energy_above_hull_meV_per_atom": 86, "magnetic_order": "ferrimagnetic"}, "notes_on_the_results": {"notes": ["The remaining notes are on the crystal's structure and ground state.", "Learned potentials relaxed some other structures of this formula and put them higher, and DFT didn't calculate them, so one may still be lower."]}, "run_times": {"this_property": ["Our DFT code, r²SCAN single point with Bader charges (3 atoms, 16×16×16 k-mesh, spin-polarised): 47 s on 4 vCPUs (AMD EPYC)."]}}